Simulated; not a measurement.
{"formula": "ScTaPt6", "space_group": "P4/mmm", "property": "orbital make-up of the electronic states", "method": {"name": "r²SCAN, with Löwdin's projections of the states", "program": "our DFT code", "known_error": "In our tests on 61 crystals, our DFT code and VASP agreed within 0.05 eV on a centre and 1 point on a share nine times in ten, but another choice of orbitals often changes a share by 10 to 60% of itself, and typically moves a centre by 0.1 eV, or by 0.3 for an early metal's d and 0.7 for a metal's p."}, "notes": ["Our DFT code projects the states on free atoms' orbitals, made orthogonal by Löwdin's method, and our own script averages over energy, so counts and shares are approximate.", "A shell's centre is the mean energy of the middle 80% of its filled states, over all its element's atoms, and its marks are the means around their 10% and 90% points. Its count includes its share of the bonds, so a formally empty shell has one too.", "Energies are from the Fermi level, and states are counted down to −12 eV, or −17 for Sc 3d and Ta 5d. A shell may have gaps between its marks, so its centre is a mean and needn't be a level. Weight in a distant band can pull a mark far out, and the centre too.", "Densities of states are of both spins, and are converged to about 5%, except beside narrow peaks and in dips. Those at the Fermi level are averaged over about 0.1 eV, so beside a steep edge they take in its tail.", "The rest of the states lies in shells that aren't named, such as most elements' outer s, or in no orbital, as between the atoms. Most metals' empty p shells aren't projected on, so their neighbours' counts and shares take in part of that weight.", "The d shell of Sc is wide enough to take in part of the neighbours' states, so its weight in the filled states and at the Fermi level can be too high.", "These states are calculated without spin–orbit coupling, which would split Pt 5d and Ta 5d."], "structure": {"cell": {"a": 3.974, "c": 7.958}, "sites": [["Sc", "1a", 0, 0, 0], ["Ta", "1b", 0, 0, 0.5], ["Pt", "1c", 0.5, 0.5, 0], ["Pt", "1d", 0.5, 0.5, 0.5], ["Pt", "4i", 0, 0.5, 0.2571]], "relaxed_in": "r²SCAN", "starting_structure": "a calculated one from the Alexandria database"}, "values": {"filled_shells": {"Sc 3d": {"electrons_per_atom": 1.8, "centre_eV": -3.89, "lower_mark_eV": -6.7, "upper_mark_eV": -1.7}, "Ta 5d": {"electrons_per_atom": 3.7, "centre_eV": -4.72, "lower_mark_eV": -7.3, "upper_mark_eV": -1.8}, "Pt 5d": {"electrons_per_atom": 9.0, "centre_eV": -4.28, "lower_mark_eV": -6.7, "upper_mark_eV": -1.8}}, "states_at_the_fermi_level_per_eV_per_atom": 0.095, "mean_states_per_eV_per_atom_in_ranges_from_the_fermi_level": {"−1.5 to 0 eV": 0.37, "−0.3 to 0 eV": 0.049, "0 to 0.3 eV": 0.28, "0 to 1.5 eV": 1.01}, "shares_at_the_fermi_level_percent": {"Ta 5d": 45, "Pt 5d": 31, "Sc 3d": 4, "the rest": 20}, "states_at_the_fermi_level_per_eV_per_atom_of_its_element": {"Sc 3d": 0.028, "Ta 5d": 0.34, "Pt 5d": 0.04}}, "ground_state": {"method": "r²SCAN", "program": "our DFT code", "energy_above_hull_meV_per_atom": 6, "magnetic_order": "none"}, "notes_on_the_results": {"notes": ["Within 1.5 eV of the Fermi level the density of states, per eV and atom and averaged over about 0.1 eV, is highest (1.61) at +1.10 eV. Within 1.5 eV of the Fermi level it is lowest (0.043) at −0.20 eV."]}, "run_times": {"this_property": ["Our DFT code, r²SCAN single point with density of states (8 atoms, 405 k-points, 2,601-point k-mesh for the density of states): 17 s on 16 vCPUs (AMD EPYC)."]}}